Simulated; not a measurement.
{"formula": "NiIr2", "space_group": "P-3m1", "property": "electric field gradients and quadrupole couplings", "method": {"name": "r²SCAN", "program": "our DFT code", "known_error": "These runs use our DFT code's usual PAW data, as the ground state did."}, "notes": ["The gradients are for atoms at rest. Vzz is the tensor's principal value of largest size. A coupling is the size of eQVzz/h, for the isotope's tabulated quadrupole moment Q (Stone, IAEA, INDC(NDS)-0833, 2021).", "Spin–orbit coupling is left out, which can move the gradients at and beside Ir. In our tests it moved some heavy elements' by next to nothing, and Bi's in Bi₂Se₃ by over half.", "The gradients are those of the magnetic state, whose order, uneven filling of the orbitals or slight distortion can give a site a gradient or an asymmetry that the structure's symmetry forbids. Where it makes a site's atoms differ, the largest is given. An NQR line leaves out the hyperfine field of that order, which would split it.", "The remaining notes are on the crystal's structure and ground state.", "r²SCAN can give a metal moments that are too large, or that the real one lacks, and can choose the wrong order."], "caution": "Some of these results are doubtful; see the notes after them.", "structure": {"cell": {"a": 2.68, "c": 6.362}, "sites": [["Ni", "1a", 0, 0, 0], ["Ir", "2d", "1/3", "2/3", 0.3243]], "relaxed_in": "r²SCAN", "starting_structure": "a calculated one from the Alexandria database"}, "values": {"sites": {"Ni": {"Vzz_1e21_V_per_m2": 0.47, "asymmetry": 0.0, "isotope": "61Ni", "quadrupole_coupling_size_MHz": 1.86, "highest_NQR_line_MHz": 0.928}, "Ir": {"Vzz_1e21_V_per_m2": 2.26, "asymmetry": 0.0, "Vzz_axis": "along c", "isotope": "191Ir", "quadrupole_coupling_size_MHz": 44.5, "highest_NQR_line_MHz": 22.3}}}, "ground_state": {"method": "r²SCAN", "program": "our DFT code", "energy_above_hull_meV_per_atom": 43, "magnetic_order": "antiferromagnetic", "kind_of_order_is_decided_in_this_method": false}, "notes_on_the_results": {"notes": ["At Ir, a coarser mesh of k-points changes the gradient by 10%.", "By Löwdin's projections in our DFT code, Ir's d orbitals hold 7.91 electrons, and dxy + dx²−y² − (dxz + dyz)/2 − dz² is −0.10, with z along the axis of Vzz. These counts move charge from anions to cations, so they compare only between sites with like neighbours, and to about 0.03 electron. A positive imbalance makes Vzz more positive, but uneven p orbitals, which aren't counted, often outweigh it.", "The gradient at Ir is less sure than the known error says.", "The gradient at Ni is less sure than the known error says. In our repeats of gradients over 0.3 × 10²¹ V/m² that passed our other checks, our DFT code's and VASP's sizes differed by over a quarter at 17 of 48 sites of Ni, against 4% of the sites of most other elements.", "At Ni, a coarser mesh of k-points may change the gradient by up to a quarter, or by 0.04 × 10²¹ V/m² where it is small.", "The remaining notes are on the crystal's structure and ground state.", "Another structure of this formula, one from Alexandria in space group Immm, lies 36 meV per atom below the crystal.", "The magnetic order is undecided, since the lowest states are too close to rank with confidence."]}, "run_times": {"this_property": ["Our DFT code, r²SCAN single point with electric field gradients (6 atoms, 6,300 k-points, spin-polarised): 64 s on 16 vCPUs (Intel Xeon).", "Our DFT code, r²SCAN single point with electric field gradients on a coarser k-mesh as a check (6 atoms, 2,304 k-points, spin-polarised): 1.9 min on 4 vCPUs (Intel Xeon).", "Our DFT code, r²SCAN single point (6 atoms, 3,042 k-points, spin-polarised): 38 s on 16 vCPUs (AMD EPYC).", "Together these used 35 vCPU-minutes."]}}